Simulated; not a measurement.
{"material": "amorphous Ta₂O₅ on monolayer MoTe₂", "family": "amorphous insulators on monolayer channels", "design": {"channel": "MoTe2", "host": "Ta", "guest": null, "share": 0.1, "nitrogen": 0}, "what": "one periodic stack of amorphous Ta₂O₅ and monolayer MoTe₂, with two interfaces", "formula": "Mo12Ta38H8O99Te24", "method": "A stack is periodic, with one perfect trigonal prismatic sheet of 12 formula units between the two faces of a film of the insulator. The film was melted and quenched alone by the learned potential PET-MAD, with every mass set to 25 u, and four hydrogens on each face, which extra anions balance (two H₂O in an oxide). Restraints kept it within 21 Å, the anions apart, and each hydrogen on an anion near its face. That potential, with D3's dispersion, laid the sheet on the film and set the stack's height. Then r²SCAN+rVV10 relaxed its atoms for up to about eight steps at Γ, and r²SCAN at one other k-point lined up the sheet and the film's middle by the potentials at their atoms. The insulator's edges are medians over 6 cells of the glass alone, which PET-MAD quenched and r²SCAN relaxed. They are from PBE0 with 1/ε∞ of exact exchange, in one snapshot of PET-MAD's zero-point and 300 K vibrations. The sheet is cut from the 2H crystal, as r²SCAN+rVV10 relaxes that. Its edges are the free sheet's in HSE06, each moved as spin–orbit coupling moves r²SCAN's. The code is our DFT code, but for the crystal, the spin–orbit shifts and the glass's ε∞, which are VASP's.", "check_against_measurements": {"summary": "This method failed its check, against 20 barriers for holes by photoemission on MoS₂ and WS₂ of one or more layers. A change of insulator was 1.31 eV off (root mean square), where 0.5 was allowed and predicting no change gives 1.28. The values were 1.0 eV off, and the worst, one each of TiO₂ and ZnO, 2.5 eV. Three changes of channel on silica were 0.95 eV off, against 0.57. Six conduction edges by internal photoemission were from 0.4 eV too low to 1.4 eV too high. These figures are from before hydrogen was tethered to the anions in the melt. The channel's gap, which the barrier for electrons subtracts, is unchecked, as are the density, the permittivity and the bonds.", "properties": {}}, "caveats": ["The barriers rest on the dipoles of the film's faces, which the potential and the assumed amount of hydrogen set, and the standard errors leave that out. The potential feels no long-range field, and nothing keeps a film unpolarised. So a stack's barriers are for the film's middle, between faces whose own can differ by 2 eV. An insulator that is grown on a sheet may meet it quite differently, and its screening of the sheet's gap isn't included.", "A stack has a gap if r²SCAN gives it over 0.3 eV at its one k-point. The others are averaged in, and the mean is unsound if they are the majority.", "By our own rule, a cell is partly crystallised if its cations' strongest Bragg peak is over half a perfect crystal's. Glassy ones have 0.15 to 0.4 of it, and some lie between.", "The hybrid's gaps of these glasses can miss those of real films by about 2 eV either way. Silica's is 9.9 eV against a measured 8.9 (Afanas'ev and Stesmans, 2000).", "The quick quench leaves defects in some films, such as molecules of water, or silicon with under four anions."], "this_stack": {"electron_barrier_ev": 0.493, "hole_barrier_ev": 3.813, "r2scan_gap_at_one_k_point_ev": 1.166}, "mean_of_all_stacks": {"electron_barrier_ev": 0.472, "hole_barrier_ev": 3.834, "percent_with_a_gap": 100.0}, "partly_crystallised": false, "strongest_bragg_peak_of_the_cations": 0.272, "closest_pair_across_without_hydrogen": {"atoms": "Te–O", "angstrom": 3.13}, "hydrogens_on_no_anion": 0, "quench_ps": 14.7, "structure_from_learned_potential": {"lattice_angstrom": [[12.271, 0.0, 0.0], [-6.135, 10.627, 0.0], [0.0, 0.0, 26.5]], "sites_fractional": [["Mo", 0.1691, 0.6841, 0.0683], ["Te", 0.8338, 0.3511, 0.9991], ["Te", 0.8365, 0.3501, 0.1351], ["Mo", 0.3364, 0.0182, 0.0691], ["Te", 0.0018, 0.6826, 0.0009], ["Te", 0.0021, 0.6846, 0.1359], ["Mo", 0.1706, 0.1856, 0.0673], ["Te", 0.8364, 0.8503, 0.9998], ["Te", 0.8357, 0.8515, 0.1353], ["Mo", 0.3351, 0.5175, 0.0675], ["Te", 0.0036, 0.185, 0.9991], ["Te", 0.0032, 0.1893, 0.1325], ["Mo", 0.5035, 0.8518, 0.0683], ["Te", 0.171, 0.5205, 0.9991], ["Te", 0.1674, 0.5165, 0.1355], ["Mo", 0.5028, 0.3518, 0.0684], ["Te", 0.1705, 0.0169, 0.0012], ["Te", 0.168, 0.0187, 0.1362], ["Mo", 0.6699, 0.6844, 0.0677], ["Te", 0.3371, 0.3516, 0.9997], ["Te", 0.3351, 0.3514, 0.1357], ["Mo", 0.8363, 0.0178, 0.0671], ["Te", 0.5028, 0.6848, 0.0003], ["Te", 0.5025, 0.6838, 0.1353], ["Mo", 0.6694, 0.1841, 0.0674], ["Te", 0.3362, 0.8517, 0.0008], ["Te", 0.3361, 0.8507, 0.1362], ["Mo", 0.8353, 0.5168, 0.0683], ["Te", 0.5017, 0.1847, 0.0007], ["Te", 0.5044, 0.1854, 0.1361], ["Mo", 0.0024, 0.8509, 0.0683], ["Te", 0.6691, 0.517, 0.0002], ["Te", 0.67, 0.5185, 0.1363], ["Mo", 0.0028, 0.3546, 0.0656], ["Te", 0.6695, 0.0172, 0.9997], ["Te", 0.6714, 0.0187, 0.1355], ["O", 0.0142, 0.5629, 0.3346], ["O", 0.3392, 0.3496, 0.4478], ["Ta", 0.6849, 0.3741, 0.3491], ["O", 0.1791, 0.2241, 0.5291], ["O", 0.5262, 0.0364, 0.89], ["O", 0.6631, 0.2662, 0.5051], ["O", 0.8055, 0.3576, 0.3068], ["O", 0.0933, 0.161, 0.7865], ["Ta", 0.1986, 0.1694, 0.4586], ["Ta", 0.4169, 0.9315, 0.4792], ["O", 0.1109, 0.9648, 0.8025], ["O", 0.738, 0.299, 0.4069], ["Ta", 0.572, 0.5133, 0.7433], ["O", 0.3125, 0.8476, 0.6653], ["O", 0.2463, 0.0794, 0.5957], ["O", 0.5562, 0.836, 0.7779], ["Ta", 0.2227, 0.6717, 0.6518], ["Ta", 0.135, 0.5519, 0.7591], ["Ta", 0.852, 0.3155, 0.7273], ["O", 0.6978, 0.0454, 0.5932], ["O", 0.1567, 0.0274, 0.7094], ["O", 0.8812, 0.5522, 0.5778], ["Ta", 0.6891, 0.0024, 0.764], ["Ta", 0.9823, 0.9872, 0.7504], ["O", 0.5464, 0.2026, 0.3437], ["O", 0.0405, 0.7527, 0.5384], ["O", 0.4328, 0.0534, 0.5339], ["O", 0.6685, 0.6142, 0.6897], ["O", 0.9485, 0.154, 0.5825], ["O", 0.9112, 0.8151, 0.7406], ["O", 0.802, 0.1193, 0.4086], ["Ta", 0.943, 0.1032, 0.3962], ["Ta", 0.2387, 0.9211, 0.7052], ["Ta", 0.8392, 0.0775, 0.6374], ["O", 0.4221, 0.2958, 0.6448], ["Ta", 0.0164, 0.161, 0.2701], ["O", 0.9827, 0.9006, 0.5937], ["Ta", 0.4165, 0.5808, 0.5745], ["O", 0.5628, 0.0497, 0.787], ["O", 0.5493, 0.4043, 0.3819], ["Ta", 0.4584, 0.6721, 0.7439], ["O", 0.9246, 0.0644, 0.3253], ["Ta", 0.9796, 0.5784, 0.4026], ["Ta", 0.619, 0.9145, 0.5465], ["O", 0.9135, 0.6432, 0.6752], ["O", 0.8752, 0.7552, 0.4703], ["O", 0.3888, 0.1439, 0.8294], ["O", 0.3275, 0.4078, 0.3466], ["O", 0.154, 0.1983, 0.6353], ["O", 0.1837, 0.6415, 0.5141], ["O", 0.978, 0.5159, 0.2263], ["O", 0.6604, 0.4543, 0.2913], ["O", 0.7044, 0.8457, 0.5043], ["O", 0.1179, 0.1253, 0.3962], ["O", 0.505, 0.0663, 0.4306], ["O", 0.3045, 0.3198, 0.8178], ["Ta", 0.1644, 0.3415, 0.8077], ["Ta", 0.2273, 0.1363, 0.8277], ["O", 0.5436, 0.5576, 0.6005], ["O", 0.5523, 0.7406, 0.6869], ["O", 0.4218, 0.5083, 0.7172], ["Ta", 0.7245, 0.1855, 0.4548], ["O", 0.791, 0.6972, 0.6032], ["O", 0.0526, 0.2919, 0.3726], ["Ta", 0.955, 0.7215, 0.6095], ["Ta", 0.4308, 0.017, 0.8303], ["Ta", 0.2955, 0.2611, 0.5919], ["Ta", 0.2684, 0.5981, 0.4665], ["O", 0.3026, 0.9225, 0.7745], ["O", 0.0147, 0.4052, 0.5619], ["O", 0.1578, 0.4158, 0.4871], ["O", 0.7986, 0.1921, 0.7752], ["O", 0.9516, 0.5236, 0.4736], ["Ta", 0.7468, 0.7791, 0.4499], ["O", 0.1375, 0.5452, 0.4093], ["Ta", 0.5325, 0.2175, 0.5499], ["O", 0.9669, 0.2801, 0.256], ["O", 0.4333, 0.2917, 0.5417], ["Ta", 0.193, 0.4485, 0.3632], ["O", 0.6259, 0.0127, 0.488], ["Ta", 0.101, 0.0201, 0.6359], ["O", 0.9646, 0.7013, 0.8155], ["O", 0.1015, 0.5264, 0.6871], ["Ta", 0.666, 0.7184, 0.635], ["Ta", 0.0311, 0.2739, 0.5228], ["Ta", 0.9745, 0.4369, 0.2818], ["O", 0.4056, 0.5971, 0.5053], ["O", 0.6999, 0.298, 0.7067], ["O", 0.8871, 0.2387, 0.6734], ["O", 0.9416, 0.4979, 0.7538], ["O", 0.1109, 0.7593, 0.7402], ["O", 0.7014, 0.0155, 0.697], ["O", 0.0455, 0.3655, 0.7648], ["O", 0.3281, 0.6384, 0.6158], ["O", 0.9734, 0.0497, 0.2212], ["O", 0.5571, 0.6233, 0.7892], ["O", 0.5134, 0.3369, 0.7385], ["O", 0.7745, 0.898, 0.6315], ["O", 0.1054, 0.6612, 0.606], ["Ta", 0.1438, 0.8043, 0.8172], ["Ta", 0.5199, 0.2437, 0.6818], ["O", 0.1015, 0.997, 0.4847], ["O", 0.8729, 0.2453, 0.4938], ["O", 0.8373, 0.984, 0.778], ["O", 0.2471, 0.8911, 0.4745], ["O", 0.5895, 0.2328, 0.6167], ["O", 0.1597, 0.4858, 0.3007], ["O", 0.2628, 0.5167, 0.7935], ["O", 0.1527, 0.6531, 0.817], ["O", 0.9607, 0.0395, 0.685], ["Ta", 0.0108, 0.5477, 0.5415], ["O", 0.1938, 0.2301, 0.277], ["O", 0.564, 0.7615, 0.5863], ["O", 0.1106, 0.8582, 0.6507], ["O", 0.292, 0.4165, 0.5879], ["O", 0.7383, 0.5437, 0.7688], ["O", 0.0992, 0.3259, 0.8726], ["O", 0.3476, 0.5631, 0.4061], ["Ta", 0.3958, 0.0946, 0.3773], ["O", 0.053, 0.7503, 0.4134], ["O", 0.1761, 0.121, 0.8901], ["O", 0.4022, 0.0808, 0.6974], ["O", 0.3258, 0.1335, 0.4348], ["O", 0.2854, 0.884, 0.8648], ["Ta", 0.4477, 0.467, 0.4025], ["O", 0.8374, 0.917, 0.4084], ["O", 0.3297, 0.9203, 0.3641], ["O", 0.0682, 0.8312, 0.89], ["O", 0.8138, 0.5271, 0.3858], ["O", 0.6008, 0.6321, 0.4255], ["O", 0.4487, 0.8572, 0.5415], ["O", 0.0124, 0.1603, 0.4659], ["O", 0.2933, 0.1093, 0.3298], ["O", 0.3771, 0.7759, 0.4493], ["Ta", 0.0717, 0.8359, 0.4779], ["Ta", 0.9011, 0.6469, 0.7473], ["O", 0.3007, 0.6753, 0.7272], ["H", 0.2523, 0.3002, 0.2987], ["H", 0.7121, 0.4703, 0.2619], ["H", 0.248, 0.1383, 0.3087], ["H", 0.2549, 0.8746, 0.3441], ["H", 0.4853, 0.9885, 0.9199], ["H", 0.1108, 0.9161, 0.9039], ["H", 0.1046, 0.2732, 0.8986], ["H", 0.9817, 0.8079, 0.8832]]}, "structure_after_r2scan": {"lattice_angstrom": [[12.271, 0.0, 0.0], [-6.135, 10.627, 0.0], [0.0, 0.0, 26.5]], "sites_fractional": [["Mo", 0.2557, 0.7004, 0.0615], ["Te", 0.9184, 0.3677, 0.9926], ["Te", 0.9191, 0.3653, 0.1293], ["Mo", 0.4183, 0.0322, 0.0615], ["Te", 0.0862, 0.6989, 0.9949], ["Te", 0.0871, 0.701, 0.1289], ["Mo", 0.2575, 0.2012, 0.0604], ["Te", 0.9184, 0.8675, 0.9948], ["Te", 0.9204, 0.8677, 0.1302], ["Mo", 0.4167, 0.5314, 0.0611], ["Te", 0.0866, 0.2019, 0.9949], ["Te", 0.0906, 0.205, 0.1271], ["Mo", 0.588, 0.8698, 0.0617], ["Te", 0.2541, 0.5355, 0.9923], ["Te", 0.2527, 0.534, 0.1298], ["Mo", 0.5862, 0.3708, 0.0613], ["Te", 0.2542, 0.0321, 0.993], ["Te", 0.2535, 0.0342, 0.1296], ["Mo", 0.7544, 0.6996, 0.0619], ["Te", 0.4206, 0.3685, 0.9923], ["Te", 0.4194, 0.3673, 0.1295], ["Mo", 0.9178, 0.0332, 0.0622], ["Te", 0.5867, 0.7007, 0.9945], ["Te", 0.5856, 0.6998, 0.1288], ["Mo", 0.7549, 0.2, 0.0608], ["Te", 0.4212, 0.8675, 0.9939], ["Te", 0.4202, 0.8675, 0.1297], ["Mo", 0.9171, 0.5311, 0.062], ["Te", 0.5862, 0.2021, 0.9945], ["Te", 0.587, 0.2017, 0.1282], ["Mo", 0.0869, 0.869, 0.0614], ["Te", 0.7534, 0.5344, 0.9934], ["Te", 0.7528, 0.5336, 0.1304], ["Mo", 0.0871, 0.3725, 0.0605], ["Te", 0.7541, 0.0336, 0.9932], ["Te", 0.7535, 0.0353, 0.1301], ["O", 0.9944, 0.562, 0.3384], ["O", 0.3123, 0.3447, 0.4493], ["Ta", 0.6667, 0.3729, 0.3526], ["O", 0.1603, 0.2164, 0.5309], ["O", 0.5258, 0.0277, 0.8788], ["O", 0.6529, 0.2683, 0.508], ["O", 0.7829, 0.3717, 0.3061], ["O", 0.0676, 0.1523, 0.7855], ["Ta", 0.1779, 0.1622, 0.4601], ["Ta", 0.4107, 0.9333, 0.4849], ["O", 0.0876, 0.9592, 0.8004], ["O", 0.7312, 0.3027, 0.4096], ["Ta", 0.5452, 0.5072, 0.743], ["O", 0.2862, 0.8366, 0.6666], ["O", 0.2217, 0.0717, 0.5955], ["O", 0.5313, 0.8347, 0.7811], ["Ta", 0.1935, 0.6589, 0.6551], ["Ta", 0.1126, 0.5455, 0.7638], ["Ta", 0.8328, 0.3139, 0.7297], ["O", 0.6806, 0.0647, 0.5937], ["O", 0.1276, 0.0195, 0.7081], ["O", 0.8566, 0.549, 0.578], ["Ta", 0.6647, 0.0002, 0.7632], ["Ta", 0.9572, 0.9803, 0.7491], ["O", 0.5398, 0.1976, 0.3466], ["O", 0.025, 0.7472, 0.5416], ["O", 0.4222, 0.0535, 0.5389], ["O", 0.6351, 0.5984, 0.6869], ["O", 0.9326, 0.1544, 0.5843], ["O", 0.8847, 0.8082, 0.7412], ["O", 0.7846, 0.1158, 0.4107], ["Ta", 0.9223, 0.0935, 0.3974], ["Ta", 0.2158, 0.9158, 0.7042], ["Ta", 0.8156, 0.0804, 0.6357], ["O", 0.4034, 0.2927, 0.6462], ["Ta", 0.991, 0.1605, 0.2696], ["O", 0.9592, 0.8937, 0.5921], ["Ta", 0.3876, 0.5754, 0.5735], ["O", 0.5331, 0.0468, 0.7769], ["O", 0.52, 0.3777, 0.394], ["Ta", 0.441, 0.6734, 0.7459], ["O", 0.906, 0.0631, 0.327], ["Ta", 0.957, 0.573, 0.4055], ["Ta", 0.6136, 0.9128, 0.554], ["O", 0.8886, 0.6381, 0.6766], ["O", 0.8605, 0.7492, 0.4735], ["O", 0.3719, 0.1431, 0.8291], ["O", 0.3132, 0.4049, 0.348], ["O", 0.1358, 0.194, 0.637], ["O", 0.1621, 0.6359, 0.5159], ["O", 0.972, 0.5249, 0.2285], ["O", 0.6137, 0.4533, 0.3042], ["O", 0.6805, 0.8287, 0.5097], ["O", 0.0956, 0.1109, 0.3981], ["O", 0.5015, 0.0723, 0.4367], ["O", 0.2747, 0.3125, 0.8204], ["Ta", 0.1296, 0.3262, 0.8112], ["Ta", 0.2079, 0.1307, 0.8272], ["O", 0.5229, 0.5568, 0.5971], ["O", 0.5423, 0.7434, 0.6905], ["O", 0.3964, 0.5075, 0.718], ["Ta", 0.7089, 0.1831, 0.4567], ["O", 0.7683, 0.6974, 0.6065], ["O", 0.0376, 0.2859, 0.3757], ["Ta", 0.9317, 0.7155, 0.6108], ["Ta", 0.4135, 0.0157, 0.8274], ["Ta", 0.2765, 0.2537, 0.5926], ["Ta", 0.2501, 0.6017, 0.4656], ["O", 0.2785, 0.9196, 0.7732], ["O", 0.9953, 0.4024, 0.5645], ["O", 0.141, 0.415, 0.4897], ["O", 0.7737, 0.1859, 0.7761], ["O", 0.929, 0.5133, 0.476], ["Ta", 0.7295, 0.7697, 0.4541], ["O", 0.1177, 0.5394, 0.4112], ["Ta", 0.523, 0.219, 0.5527], ["O", 0.9392, 0.2805, 0.2609], ["O", 0.4184, 0.2875, 0.5443], ["Ta", 0.1757, 0.4422, 0.3651], ["O", 0.6179, 0.0089, 0.4937], ["Ta", 0.0746, 0.0143, 0.6351], ["O", 0.9424, 0.6996, 0.8157], ["O", 0.0732, 0.516, 0.6917], ["Ta", 0.6355, 0.7097, 0.6333], ["Ta", 0.0165, 0.2738, 0.523], ["Ta", 0.957, 0.441, 0.283], ["O", 0.3842, 0.595, 0.5051], ["O", 0.6804, 0.2977, 0.7099], ["O", 0.8646, 0.2362, 0.6748], ["O", 0.9171, 0.4948, 0.7576], ["O", 0.0872, 0.7558, 0.74], ["O", 0.6791, 0.0064, 0.6962], ["O", 0.0142, 0.3577, 0.7684], ["O", 0.2873, 0.6175, 0.6159], ["O", 0.9335, 0.0524, 0.2208], ["O", 0.5358, 0.6212, 0.7896], ["O", 0.4872, 0.3311, 0.7404], ["O", 0.7338, 0.8992, 0.6142], ["O", 0.0765, 0.6503, 0.61], ["Ta", 0.1229, 0.8048, 0.8174], ["Ta", 0.5001, 0.2399, 0.6837], ["O", 0.0823, 0.9902, 0.4868], ["O", 0.8582, 0.2432, 0.4957], ["O", 0.813, 0.9791, 0.7763], ["O", 0.2367, 0.8906, 0.4813], ["O", 0.5762, 0.2362, 0.6201], ["O", 0.1389, 0.4833, 0.3041], ["O", 0.2305, 0.5032, 0.7973], ["O", 0.13, 0.652, 0.8187], ["O", 0.9258, 0.0218, 0.6814], ["Ta", 0.989, 0.5425, 0.5431], ["O", 0.1694, 0.2227, 0.2744], ["O", 0.5212, 0.7504, 0.5929], ["O", 0.0867, 0.853, 0.6498], ["O", 0.2729, 0.4085, 0.5877], ["O", 0.7121, 0.5422, 0.7692], ["O", 0.0613, 0.3086, 0.8748], ["O", 0.3282, 0.5578, 0.4083], ["Ta", 0.3881, 0.1007, 0.382], ["O", 0.042, 0.7458, 0.4172], ["O", 0.1562, 0.1051, 0.8891], ["O", 0.3764, 0.076, 0.6958], ["O", 0.3099, 0.131, 0.4396], ["O", 0.2693, 0.8852, 0.8627], ["Ta", 0.429, 0.4586, 0.405], ["O", 0.8172, 0.9111, 0.4134], ["O", 0.3214, 0.9259, 0.3728], ["O", 0.0544, 0.8323, 0.889], ["O", 0.7931, 0.5295, 0.3893], ["O", 0.5847, 0.6234, 0.4271], ["O", 0.4404, 0.8568, 0.5442], ["O", 0.9976, 0.1599, 0.4667], ["O", 0.2878, 0.1148, 0.3341], ["O", 0.3608, 0.7766, 0.4514], ["Ta", 0.0618, 0.8327, 0.4813], ["Ta", 0.8772, 0.6404, 0.7491], ["O", 0.2774, 0.666, 0.7298], ["H", 0.23, 0.2939, 0.2948], ["H", 0.6312, 0.4619, 0.2686], ["H", 0.2366, 0.1332, 0.3114], ["H", 0.2441, 0.8741, 0.3549], ["H", 0.4997, 0.983, 0.911], ["H", 0.1052, 0.9124, 0.9065], ["H", 0.0717, 0.2684, 0.9052], ["H", 0.9678, 0.8133, 0.8878]]}, "definitions": "The barrier for holes is the channel's valence edge less the insulator's, and that for electrons is the insulator's conduction edge less the channel's. By our own rule, the glass's valence edge passes over one filled level for every 20 anions, which in oxides usually puts it 0.2 to 0.7 eV under the highest, and with nitrogen can put it further. Its conduction edge passes over up to as many empty levels that are spread over fewer than ten atoms.", "run_times": ["r²SCAN and HSE06 on the channel in our DFT code, 2 runs (3 to 12 atoms): 17 to 235 s each on 16 vCPUs (AMD EPYC, Intel Xeon).", "melt, quench and vibrations of the glass with PET-MAD, 6 runs (98 atoms): 900 to 1,981 s each on 4 vCPUs (AMD EPYC, Intel Xeon).", "r²SCAN relaxation of the glass in our DFT code, 6 runs (98 atoms): 135 to 507 s each on 16 vCPUs (AMD EPYC, Intel Xeon).", "levels of the glass in our DFT code, once with HSE06 and twice with dielectric-dependent PBE0, 6 runs (98 atoms): 205 to 414 s each on 16 vCPUs (AMD EPYC).", "melt and quench of the film with PET-MAD, 16 runs (145 atoms): 1,955 to 2,826 s each on 4 vCPUs (AMD EPYC).", "relaxation of the sheet on the film with PET-MAD and D3, 16 runs (181 atoms): 426 to 715 s each on 4 vCPUs (AMD EPYC).", "r²SCAN+rVV10 relaxation of the stack in our DFT code, 16 runs (181 atoms): 100 to 354 s each on 16 vCPUs (AMD EPYC, Intel Xeon)."]}